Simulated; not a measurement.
{"formula": "TiTaRhIr", "space_group": "I-4m2", "property": "magnetic ground state among collinear orders", "method": {"name": "r²SCAN", "program": "dft", "known_error": "On metals with no moment on V to Ni or in an f shell in our tests, it told rightly whether a magnet has a net moment or is an antiferromagnet in 4 of 7, gave moments to 7 of 18 that have no magnetic order, and made weak magnets' moments several times too large. Its competing phases and elements may have used any of our builds. Put on one zero, their energies agreed within 0.13 meV per atom in nine of ten, but about one magnetic run in fifty ended in another state."}, "notes": ["The moments are spins alone, and a site's is that within a sphere whose radius is about 0.4 of its atom's shortest bond.", "The values with spin–orbit coupling rest on a further run, with no atom moved and the spins started along c. All the others leave it out."], "caution": "Some of these results are doubtful; see the notes after them.", "values": {"magnetic_order": "antiferromagnetic", "kind_of_order_is_decided_in_this_method": false, "net_moment_μB_per_formula_unit": 0.0, "site_moments_μB": {"Ti": [0.3, -0.3], "Ta": [0.14, -0.14]}, "with_spin_orbit": {"sizes_of_spin_moments_μB": {"Ti": 0.28}}, "without_it_on_the_same_k_points": {"sizes_of_spin_moments_μB": {"Ti": 0.3}}, "list_of_orders": [{"order": "spins opposed in all of the Ta–Ti pairs at 3.66 Å, none of the Ti–Ti pairs at 4.09 Å and all at 4.66 Å", "energy_meV_per_magnetic_atom": -3.3}, {"order": "spins opposed in half of the Ti–Ti pairs at 4.09 Å and half at 4.66 Å (no moment on Ta)", "energy_meV_per_magnetic_atom": -2.6}, {"order": "parallel spins", "energy_meV_per_magnetic_atom": 0}]}, "structure": {"cell": {"a": 4.1, "c": 7.295}, "sites": [["Ti", "2a", 0, 0, 0], ["Ta", "2b", 0, 0, 0.5], ["Rh", "2c", 0, 0.5, 0.25], ["Ir", "2d", 0, 0.5, 0.75]], "relaxed_in": "r²SCAN", "starting_structure": "a calculated one from the Alexandria database"}, "ground_state": {"method": "r²SCAN", "program": "dft", "energy_above_hull_meV_per_atom": 69}, "notes_on_the_results": {"notes": ["By their coarse meshes of k-points, the list's energies can be several meV off.", "The magnetic order is undecided, since the lowest states are too close to rank with confidence. One of them has a net moment of 0.5 μB per formula unit, and the values are for another. Spins are parallel out to 4.10 Å, and opposed in all of the Ti–Ti pairs at 4.66 Å and in none at 5.80 Å. The spins form alternating (001) layers, 3.6 Å apart. DFT often gives a metal weak moments that the real one lacks, so this one's may not be real.", "This is the lowest state found from five collinear starts. The list's distances and energies, per Ti, are from rougher runs with fewer k-points, on the structure relaxed from parallel spins. The order that ends lowest has none of Ti–Ti at 4.09 Å and all at 4.66 Å opposed. With the two compared states relaxed and with the full k-points, this state lies 3.9 meV per Ti below parallel spins. The list leaves out further states, from +7.9 up."]}}